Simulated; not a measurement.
{"formula": "TlAg2AuF8", "space_group": "P-1", "property": "Bader charges", "method": {"name": "r²SCAN, with Bader's analysis of the density", "program": "our DFT code", "known_error": "In our tests on over 100 crystals, our DFT code's and VASP's mean charges of an element differed by 0.01 e in the median, and by about 0.3 e at most, in perchlorates, where our DFT code's match a calculation with all the electrons."}, "notes": ["Sites are numbered by element in the order of the structure's list, and are given only where an element's atoms differ by 0.05 e or more.", "A Bader charge is not an oxidation state: in a salt it's usually smaller, and in an alloy it also counts how the atoms share the space.", "Our own script averages the atoms' charges, and gives any maximum of the density on a bond between two like atoms of a non-metal or metalloid to those atoms.", "The values leave out spin–orbit coupling.", "The remaining notes are on the crystal's structure and ground state.", "r²SCAN puts Cu's and Ag's filled d levels too high, so such a compound's gap is typically 1 to 2 eV too narrow, and can close."], "caution": "The crystal's structure or ground state is in some doubt; see the notes after the results.", "values": {"mean_charges_e": {"Tl": 1.92, "Ag": 0.88, "Au": 1.47, "F": -0.64}, "charges_of_unlike_sites_e": {"F1": -0.68, "F2": -0.6, "F3": -0.6, "F4": -0.69}, "mean_basin_volumes_Å3": {"Tl": 15.6, "Ag": 18.3, "Au": 17.8, "F": 13.7}}, "structure": {"cell": {"a": 3.62, "b": 5.225, "c": 9.548, "alpha": 91.6, "beta": 96.88, "gamma": 88.64}, "sites": [["Tl", "1a", 0, 0, 0], ["Ag", "2i", 0.4112, 0.506, 0.7202], ["Au", "1b", 0, 0, 0.5], ["F", "2i", -0.0462, 0.7012, 0.8468], ["F", "2i", 0.1096, 0.8223, 0.3278], ["F", "2i", 0.2699, 0.3008, 0.458], ["F", "2i", 0.4653, 0.187, 0.9054]], "relaxed_in": "r²SCAN", "starting_structure": "a calculated one from the Alexandria database"}, "ground_state": {"method": "r²SCAN", "program": "our DFT code", "energy_above_hull_meV_per_atom": 32, "magnetic_order": "none"}, "notes_on_the_results": {"notes": ["The remaining notes are on the crystal's structure and ground state.", "The crystal's relaxation moved far from the starting structure."]}, "run_times": {"this_property": ["Our DFT code, r²SCAN single point with Bader charges (12 atoms, 220 k-points): 18 s on 16 vCPUs (Intel Xeon)."]}}